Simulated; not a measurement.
{"formula": "BiInO3", "space_group": "Pcca", "property": "refractive index and optical absorption", "method": {"name": "r²SCAN by independent particles, moved to HSE06's gap, without excitons, local fields, phonons or spin–orbit coupling", "program": "dft", "known_error": "In our tests on 54 crystals with direct gaps over 1.2 eV, it missed the refractive index measured below the gap by 3% on average, while Abbe numbers were about a quarter too high, and absorption near the edge was often only half the measured."}, "notes": ["If p, d or f levels of Bi form a band edge, spin–orbit coupling mixes them, which can brighten a weak or forbidden transition, though not one that parity forbids, and can shrink the spread between polarisations.", "The onsets share the error of HSE06's gap. In our tests on 31 oxides and halides of Zn, Cd, Ga, In, Ge, Sn or Sb, HSE06's gap was nearly always narrower than the measured one, by 0.55 eV on average.", "Coordinates of k are in the reciprocal axes of the conventional cell.", "The remaining notes are on the crystal's structure and ground state.", "The gap of an oxide of Zn, Cd, In or tetravalent Sn in r²SCAN is often half the real one.", "With spin–orbit coupling a gap in r²SCAN is usually too narrow, so it needn't be nearer the real one than the gap without."], "caution": "Some of these results are doubtful; see the notes after them.", "values": {"refractive_index_at_long_wavelengths": 2.18, "electronic_permittivity": 4.76, "refractive_index_at_589_nm": 2.28, "refractive_index_at_589_nm_by_polarisation": {"along a": 2.32, "along b": 2.3, "along c": 2.21}, "birefringence_at_long_wavelengths": 0.095, "birefringence_at_589_nm": 0.11, "abbe_number": null, "onset_of_direct_absorption_at_1_per_μm_eV": 3.06, "onset_above_band_gap_eV": 0.52, "onset_of_direct_absorption_at_10_per_μm_eV": 4.0, "direct_absorption_at_589_nm_per_μm": 0, "efficiency_of_an_ideal_solar_cell_0.5_μm_thick_by_direct_absorption_percent": 3.4}, "structure": {"cell": {"a": 5.505, "b": 5.458, "c": 10.388}, "sites": [["Bi", "4d", 0.25, 0, 0.1107], ["In", "4e", 0.25, 0.5, 0.3727], ["O", "4c", 0, 0.3342, 0.25], ["O", "8f", 0.059, 0.2286, 0.9669]], "relaxed_in": "r²SCAN", "starting_structure": "a calculated one from the Alexandria database"}, "ground_state": {"method": "r²SCAN", "program": "dft", "energy_above_hull_meV_per_atom": 70, "magnetic_order": "none"}, "notes_on_the_results": {"notes": ["Every transition is moved up by 0.69 eV, which makes the least direct gap 2.55 eV, as in HSE06. That is also its band gap.", "The transition across r²SCAN's least direct gap, at the zone-boundary point k = (0, 0.5, 0), is forbidden or nearly so: its Kane energy 2|p|²/m is under 0.01 eV. The first transition at that point whose mean Kane energy is 1 eV or more lies 0.49 eV higher.", "Direct absorption that is under 1 per μm, but can still matter in a thick piece, begins at the least direct gap of 2.55 eV.", "Some polarisation reaches 1 per μm at 3.04 eV, and at 3.54 eV all of them do, a spread of 0.49 eV. By axis, it is first reached at 3.08 eV along a, 3.04 eV along b and 3.54 eV along c.", "Up to 10 eV, the mean ε₂, smoothed by 0.1 eV, has peaks of 4.4 at 4.7 eV, 5.9 at 5.8 eV and 5.3 at 7.2 eV.", "The mean index rises by 0.0813 from 656 to 486 nm, for an Abbe number of 15.7, which doesn't count, since the crystal absorbs at or near those wavelengths.", "Sunlight (AM1.5G) offers 5.6 mA/cm² above the band gap of 2.55 eV, of which a film 500 nm thick on a mirror, with no reflection at its front, absorbs 1.6. With only the radiative loss of a perfect absorber with that gap, a film's efficiency would be 3.4%.", "Spin–orbit coupling, which is left out, narrows the least direct gap by 0.13 eV, and may move the onsets by as much.", "The remaining notes are on the crystal's structure and ground state.", "Another structure of this formula, one from the Materials Project in space group Pna2_1, lies 42 meV per atom below the crystal."]}, "run_times": {"this_property": ["HSE06 single point with band energies (20 atoms, 32 k-points, bands at 1 k-point): 27 s on 16 vCPUs (AMD EPYC).", "r²SCAN single point with independent-particle optics (20 atoms, 75 k-points, 157 bands, k·p interpolation between the k-points): 1.9 min on 4 vCPUs (AMD EPYC).", "r²SCAN single point with independent-particle optics (20 atoms, 75 k-points, 1 k-point for the optics, 30 empty bands): 29 s on 4 vCPUs (AMD EPYC).", "Together these used 17 vCPU-minutes."]}}